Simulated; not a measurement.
{"formula": "SrPaO2N", "space_group": "I4/mcm", "property": "orbital make-up of the electronic states", "method": {"name": "r²SCAN, with Löwdin's projections of the states", "program": "our DFT code", "known_error": "In our tests on 61 crystals, our DFT code and VASP agreed within 0.05 eV on a centre and 1 point on a share nine times in ten, but another choice of orbitals often changes a share by 10 to 60% of itself, and typically moves a centre by 0.1 eV, or by 0.3 for an early metal's d and 0.7 for a metal's p."}, "notes": ["Our DFT code projects the states on free atoms' orbitals, made orthogonal by Löwdin's method, and our own script averages over energy, so counts and shares are approximate.", "A shell's centre is the mean energy of the middle 80% of its filled states, over all its element's atoms, and its marks are the means around their 10% and 90% points. Its count includes its share of the bonds, so a formally empty shell has one too.", "What a shell has below the lowest energy that is counted, as in the 2s bands of N, O and F, is left out, so its count can be short.", "Energies are from the valence-band top, and states are counted down to −12 eV. A shell may have gaps between its marks, so its centre is a mean and needn't be a level. Weight in a distant band can pull a mark far out, and the centre too.", "In reality the 5f states of Pa are much changed by spin–orbit coupling and by correlation, which are left out, so their figures are only a rough guide.", "The shares of the highest filled and the lowest empty state are means over any states that are degenerate with them. Those within 0.3 eV can differ, since a flatter band nearby can outweigh that state.", "The rest of the states lies in shells that aren't named, such as most elements' outer s, or in no orbital, as between the atoms. Most metals' empty p shells aren't projected on, so their neighbours' counts and shares take in part of that weight.", "The empty d shell of Sr is projected on for the shares, and not for the counts.", "The d shells of Sr and Pa are wide enough to take in part of the neighbours' states, so their weight in the filled states can be too high.", "The remaining notes are on the crystal's structure and ground state.", "Few compounds of Pa have been made, so a missing competing phase is likelier than usual.", "Where empty 5f levels set the gap, that in r²SCAN can be far narrower than a hybrid functional's, and we haven't tested it against measurement.", "With spin–orbit coupling a gap in r²SCAN is usually too narrow, so it needn't be nearer the real one than the gap without."], "structure": {"cell": {"a": 6.062, "c": 8.697}, "sites": [["Sr", "4b", 0, 0.5, 0.25], ["Pa", "4c", 0, 0, 0], ["O", "8h", 0.1722, 0.6722, 0], ["N", "4a", 0, 0, 0.25]], "relaxed_in": "r²SCAN", "starting_structure": "a calculated one from the Alexandria database"}, "values": {"filled_shells": {"Pa 6d": {"electrons_per_atom": 1.8, "centre_eV": -3.93, "lower_mark_eV": -5.5, "upper_mark_eV": -1.9}, "Pa 5f": {"electrons_per_atom": 1.6, "centre_eV": -2.45, "lower_mark_eV": -4.3, "upper_mark_eV": -0.5}, "O 2p": {"electrons_per_atom": 4.8, "centre_eV": -3.66, "lower_mark_eV": -4.9, "upper_mark_eV": -2.2}, "N 2p": {"electrons_per_atom": 4.0, "centre_eV": -1.99, "lower_mark_eV": -3.6, "upper_mark_eV": -1.0}}, "shares_within_0.3_eV_of_the_valence_band_top_percent": {"N 2p": 43, "Pa 5f": 42, "O 2p": 5, "Pa 6d": 1, "Sr 4d": 1, "the rest": 9}, "shares_within_0.3_eV_of_the_conduction_band_bottom_percent": {"Pa 5f": 95, "Sr 4d": 3, "Pa 6d": 1, "the rest": 1}, "shares_of_the_highest_filled_state_percent": {"N 2p": 44, "Pa 5f": 37, "O 2p": 10, "the rest": 9}, "shares_of_the_lowest_empty_state_percent": {"Pa 5f": 91, "Sr 4d": 7, "the rest": 2}}, "ground_state": {"method": "r²SCAN", "program": "our DFT code", "energy_above_hull_meV_per_atom": 25, "magnetic_order": "none"}, "run_times": {"this_property": ["Our DFT code, r²SCAN single point with density of states, 2 runs (10 atoms, 6×6×6 k-mesh, 13×13×13 k-mesh for the density of states): 17 to 21 s each on 16 vCPUs (Intel Xeon).", "Of these, the runs added for the analysis of the shells (methods run: r²SCAN) used 5.6 vCPU-minutes.", "Of these, the runs added for the analysis of the band edges (methods run: r²SCAN) used 4.5 vCPU-minutes.", "A calculation may also rest on runs that weren't added for it."]}}